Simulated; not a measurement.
{"formula": "HfNbO4", "space_group": "P2_1/c", "property": "pair of antisites", "of": {"defect": "Hf and Nb on each other's sites", "charge": 0}, "method": {"name": "r²SCAN supercell, relaxed in a fixed cell", "program": "dft", "known_error": "It wasn't checked against measurement; in our tests larger cells changed it by up to 0.52 eV, and may change it by more where the two atoms aren't neighbours or leave their sites."}, "notes": ["Two nearby atoms of unlike elements, from among Hf and Nb, were exchanged in an antiferromagnetic supercell of 96 atoms that repeats every 11.2 Å, and all atoms were relaxed in the fixed cell.", "The values leave out spin–orbit coupling.", "The remaining notes are on the crystal's structure and ground state.", "Without a U, r²SCAN can turn an insulating oxide or halide with moments into a metal.", "r²SCAN can give a metal moments that are too large, or that the real one lacks, and can choose the wrong order."], "structure": {"cell": {"a": 5.768, "b": 4.784, "c": 5.791, "beta": 112.54}, "sites": [["Hf", "2a", 0, 0, 0], ["Nb", "2d", 0.5, 0, 0.5], ["O", "4e", 0.1505, 0.1946, 0.346], ["O", "4e", 0.3512, 0.7058, 0.6484]], "relaxed_in": "r²SCAN", "starting_structure": "a calculated one from the Alexandria database"}, "values": {"energy_to_exchange_two_nearby_atoms_eV": -0.59}, "ground_state": {"method": "r²SCAN", "program": "dft", "energy_above_hull_meV_per_atom": 88, "magnetic_order": "antiferromagnetic"}, "notes_on_the_results": {"notes": ["The pair is Hf–Nb (3.21 Å), whose exchange takes −0.59 eV. Since that is below zero, the crystal is lower with some atoms exchanged than in this order.", "The mean distance to the atoms that were nearest to each site goes from 2.09 to 2.11 Å with Nb on Hf's site (6 O, which end at 2.00 to 2.34 Å) and from 2.07 to 2.10 Å with Hf on Nb's site (6 O). The distances that shorten by 0.4 Å or more, to under 3.6 Å, are 1 Nb–Nb from 3.21 to 2.65 Å and 2 Nb–Nb from 3.75 to 3.27 Å.", "The exchanged atoms' moments: Nb +0.0 μB, against +0.5 on its own site. Each is counted in a sphere whose size follows the atom's shortest bond, so part of a change can come from that. It has a net moment of 1.55 μB.", "The swap is set against the supercell relaxed without it, which lies 0.10 eV under the undistorted crystal. A learned potential (PET-OMat) gave DFT its first guess, and found no other low minimum by pushing the atoms around this pair, leaving aside any in which it goes back."]}, "run_times": {"this_property": ["The learned potential PET-OMat, relaxations of a supercell with an antisite pair (96 atoms, 1 defect position): 48 s on 16 vCPUs (AMD EPYC).", "r²SCAN relaxation in a fixed cell, 2 runs (96 atoms, 16 k-points, spin-polarised): 6.9 min (8 steps) and 10 min (14 steps) on 16 vCPUs (AMD EPYC).", "r²SCAN single point, 4 runs (spin-polarised): from 29 s (24 atoms, 64 k-points) to 3.2 min (96 atoms, 16 k-points) on 16 vCPUs (AMD EPYC), summing to 7.1 min.", "r²SCAN single point, 2 runs (96 atoms, 135 k-points, spin-polarised): 11 to 18 min each on 32 vCPUs.", "Together these used 22 vCPU-hours.", "Its runs, timed or not, include those on the perfect crystal."]}}